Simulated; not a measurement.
{"formula": "MnInGaO4", "space_group": "Imma", "property": "orbital make-up of the electronic states", "method": {"name": "r²SCAN+U (U = 1.7 eV on Mn), with Löwdin's projections of the states", "program": "our DFT code", "known_error": "In our tests on eleven compounds of Cr to Ni, VASP's U, which acts on other orbitals than our DFT code's, gave the d states 1 to 9 points more of the valence edge, in one made the lowest empty state another band's, and moved the d states' centre up by up to 0.4 eV and the anion's p down by up to 0.6 in the five where those were compared, while another choice of orbitals often changes a share by 10 to 60% of itself."}, "notes": ["Our DFT code projects the states on free atoms' orbitals, made orthogonal by Löwdin's method, and our own script averages over energy, so counts and shares are approximate.", "A shell's centre is the mean energy of the middle 80% of its filled states, over all its element's atoms, and its marks are the means around their 10% and 90% points. Its count includes its share of the bonds, so a formally empty shell has one too.", "What a shell has below the lowest energy that is counted, as in the 2s bands of N, O and F, is left out, so its count can be short.", "Energies are from the valence-band top, and states are counted down to −12 eV, or −17 for In 5s and Ga 4s. A shell may have gaps between its marks, so its centre is a mean and needn't be a level. Weight in a distant band can pull a mark far out, and the centre too.", "The U lowers the filled states of the shell that it acts on and raises the empty ones, so these figures depend on its size.", "The shares of the highest filled and the lowest empty state are means over any states that are degenerate with them. Those within 0.3 eV can differ, since a flatter band nearby can outweigh that state.", "These states are calculated without spin–orbit coupling, which would split In 5p.", "The remaining notes are on the crystal's structure and ground state.", "In our tests on oxides of divalent Mn or Ni, the gap in r²SCAN with a U was mostly too narrow, by up to 1.8 eV.", "r²SCAN+U can choose the wrong magnetic order, or give one to a crystal that really has none."], "caution": "Some of these results are doubtful; see the notes after them.", "structure": {"cell": {"a": 6.041, "b": 6.292, "c": 8.705}, "sites": [["Mn", "4c", 0.25, 0.25, 0.25], ["In", "4a", 0, 0, 0], ["Ga", "4e", 0, 0.25, 0.633], ["O", "8h", 0, -0.001, 0.2484], ["O", "8i", 0.2494, 0.25, 0.9986]], "relaxed_in": "r²SCAN+U (U = 1.7 eV on Mn)", "starting_structure": "a calculated one from the Alexandria database"}, "values": {"filled_shells": {"Mn 3d": {"electrons_per_atom": 5.2, "centre_eV": -2.7, "lower_mark_eV": -5.2, "upper_mark_eV": -0.4}, "In 5s": {"electrons_per_atom": 0.5, "centre_eV": -6.63, "lower_mark_eV": -7.9, "upper_mark_eV": -4.5}, "In 5p": {"electrons_per_atom": 0.7, "centre_eV": -5.02, "lower_mark_eV": -6.9, "upper_mark_eV": -3.3}, "Ga 4s": {"electrons_per_atom": 0.5, "centre_eV": -7.21, "lower_mark_eV": -8.5, "upper_mark_eV": -4.8}, "Ga 4p": {"electrons_per_atom": 0.8, "centre_eV": -5.01, "lower_mark_eV": -6.5, "upper_mark_eV": -2.9}, "O 2p": {"electrons_per_atom": 5.0, "centre_eV": -3.98, "lower_mark_eV": -6.5, "upper_mark_eV": -2.0}}, "shares_within_0.3_eV_of_the_valence_band_top_percent": {"Mn 3d": 48, "O 2p": 47, "Ga 4p": 1, "the rest": 3}, "shares_within_0.3_eV_of_the_conduction_band_bottom_percent": {"In 5s": 24, "Ga 4s": 20, "O 2p": 8, "Ga 4p": 2, "Mn 3d": 2, "In 5p": 2, "the rest": 43}, "shares_of_the_highest_filled_state_percent": {"O 2p": 51, "Mn 3d": 46, "the rest": 2}, "shares_of_the_lowest_empty_state_percent": {"In 5s": 26, "Ga 4s": 21, "O 2p": 3, "Mn 3d": 2, "Ga 4p": 1, "the rest": 47}}, "ground_state": {"method": "r²SCAN+U", "program": "our DFT code", "energy_above_hull_meV_per_atom": 52, "magnetic_order": "antiferromagnetic"}, "notes_on_the_results": {"notes": ["The rest of the states lies in shells that aren't named, such as most elements' outer s, or in no orbital, as between the atoms. At the conduction-band bottom it is so large that the named shells are a poor description. Most metals' empty p shells aren't projected on, so their neighbours' counts and shares take in part of that weight."]}, "run_times": {"this_property": ["Our DFT code, r²SCAN+U single point with density of states (28 atoms, 100 k-points, 567-point k-mesh for the density of states, spin-polarised): 93 s on 16 vCPUs (AMD EPYC)."]}}